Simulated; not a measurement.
{"material": "Os(0001) on LaOCl(001) (matlockite structure)", "family": "metal films on oxides and halides", "design": {"metal": "Os(0001)", "substrate": "LaOCl(001)"}, "interface": "Os(0001) on LaOCl(001) (matlockite structure)", "metal_structure": "hcp", "model": "A clean film on a clean face, at 0 K. It is strained to a common cell with at least six of its atoms to a layer, and never to a smaller one or a multiple of that, even where the two lattices match, so it usually meets the face at many different sites. The work of adhesion is the work to part them, or twice the metal's surface energy if that is less. The contact angle follows from it by the Young–Dupré equation.", "method": "r²SCAN+rVV10 with PAW at 450 eV, in the DFT code. The learned potential PET-MAD searched for the face's reconstruction and the film's placing, and DFT relaxed the lowest that it found, with the ceramic's lower half held and the film's outer layers rigid. There is no dipole correction. Each material's crystal and surface energy, and an insulator's band edges, were calculated once beforehand, and aren't among this design's timed runs.", "check_against_measurements": {"summary": "The work of adhesion was compared with published wetting, mostly read at second hand (Harding 1970, Ogino 1973, Li 1992, Gladkikh 2015, and others). Nearly all is of liquid drops, whose works were divided by 0.78, the median ratio of the liquids' measured tensions to the calculated surface energies. On 46 pairs, changes were 0.73 J/m² off, against 0.84 for predicting none, but changes of substrate alone were no better than predicting none, and Fe, Co and Ni on silica came out about 1 J/m² too low. So the least change is supported only for a change of metal. A single contact angle, fitted to all pairs, does better, at 0.60. Pairs that reacted in the laboratory were left out, though some are allowed here, such as Ti on MgO. The angle was not scored, and the height and the barrier are unchecked. Three pairs that were found later, on Y₂O₃ and BaTiO₃, were missed by 0.4 to 0.6 J/m², and leave those figures nearly as they are. Only 16 of the listed crystals were compared, so the rest are unchecked, as are films of Sb, Bi and compounds.", "properties": {"work of adhesion": {"bar": "missed, with an error in a change of 0.73 J/m² where at most 0.45 was allowed, and 73% of signs right where 80% were needed", "least_change_taken_as_resolved": "0.8 J/m²"}}, "failed": {"a work of adhesion's change between two substrates": "an error in a change of 0.68 J/m², against a bar of 0.45 and 0.60 for predicting no change"}}, "work_of_adhesion_J_per_m2": 0.61, "work_to_part_J_per_m2": 0.61, "work_to_part_before_sides_relax_J_per_m2": 0.74, "work_to_part_by_PET_MAD_J_per_m2": 0.29, "given_back_as_sides_relax_J_per_m2": {"film": 0.03, "ceramic": 0.09}, "contact_angle_degrees": 146, "metal_surface_energy_J_per_m2": 3.64, "ceramic_surface_energy_mean_of_both_faces_J_per_m2": 0.38, "first_layer_above_highest_ceramic_atom_angstrom": 2.49, "first_layer_to_nearest_ceramic_atom": {"Os–Cl": {"least_angstrom": 2.54, "mean_angstrom": 3.06, "film_atoms": 15, "film_atoms_near_the_least": 6, "near_means_within_angstrom": 0.35}, "Os–La": {"least_angstrom": 3.76, "mean_angstrom": 4.13, "film_atoms": 15, "film_atoms_near_the_least": 7, "near_means_within_angstrom": 0.35}, "Os–O": {"least_angstrom": 4.93, "mean_angstrom": 5.14, "film_atoms": 15, "film_atoms_near_the_least": 13, "near_means_within_angstrom": 0.35}}, "in_the_top_angstrom_of_a_cell_of_the_bare_face": "1 Cl", "area_angstrom2": 100.9, "film_principal_strains": [0.0408, 0.0015], "angle_as_laid_between_film_shortest_in_plane_bond_and_face_shortest_repeat_degrees": 0.0, "k_mesh": [3, 2, 1], "electron_barrier_with_HSE06_edges_eV": 1.91, "ceramic_HSE06_gap_on_its_mesh_eV": 5.64, "barrier_range_over_the_middle_atoms_eV": 0.18, "barrier_definition": "The bulk's HSE06 conduction edge, lined up on the electrostatic potential at the slab's middle atoms, less the slab's r²SCAN+rVV10 Fermi level. The range is the span of those atoms' line-ups. That span is between single sites of a thin, relaxed slab, and isn't the mean's error. In 173 test designs the innermost atoms alone moved the mean by at most about 0.25 eV.", "bulk_HSE06_and_r2SCAN_edges_seconds_on_16_CPUs": 13, "crystals": ["LaOCl is indexed in P4/nmm, with a = 4.102 Å, c = 6.897 Å, as DFT relaxed it. It started from the Crystallography Open Database's entry 2101549, which PET-MAD relaxed first."], "structure_relaxed_by_PET_MAD": {"cell_angstrom": [[-8.203, 0.0, 0.0], [-4.102, -12.305, 0.0], [0.0, 0.0, 31.937]], "elements": ["Cl", "Cl", "Cl", "Cl", "Cl", "Cl", "La", "La", "La", "La", "La", "La", "O", "O", "O", "O", "O", "O", "O", "O", "O", "O", "O", "O", "La", "La", "La", "La", "La", "La", "Cl", "Cl", "Cl", "Cl", "Cl", "Cl", "Cl", "Cl", "Cl", "Cl", "Cl", "Cl", "La", "La", "La", "La", "La", "La", "O", "O", "O", "O", "O", "O", "O", "O", "O", "O", "O", "O", "La", "La", "La", "La", "La", "La", "Cl", "Cl", "Cl", "Cl", "Cl", "Cl", "Os", "Os", "Os", "Os", "Os", "Os", "Os", "Os", "Os", "Os", "Os", "Os", "Os", "Os", "Os", "Os", "Os", "Os", "Os", "Os", "Os", "Os", "Os", "Os", "Os", "Os", "Os", "Os", "Os", "Os", "Os", "Os", "Os", "Os", "Os", "Os", "Os", "Os", "Os", "Os", "Os", "Os", "Os", "Os", "Os", "Os", "Os", "Os", "Os", "Os", "Os", "Os", "Os", "Os", "Os", "Os", "Os", "Os", "Os", "Os"], "positions_angstrom": [[-6.153, -8.204, 5.5], [-6.153, -4.103, 5.5], [-10.255, -8.204, 5.5], [-2.052, -4.103, 5.5], [-2.052, -0.001, 5.5], [-6.153, -0.001, 5.5], [-8.204, -6.153, 6.896], [-8.204, -2.052, 6.896], [-4.103, -6.153, 6.896], [-4.103, -2.052, 6.896], [-8.204, -10.255, 6.896], [-4.103, -10.255, 6.896], [-8.205, -8.204, 8.108], [-8.205, -4.103, 8.108], [-4.103, -8.204, 8.108], [-4.103, -4.103, 8.108], [-4.103, -0.001, 8.108], [-0.002, -0.001, 8.108], [-6.154, -6.153, 8.108], [-6.154, -2.052, 8.108], [-2.052, -6.153, 8.108], [-2.052, -2.052, 8.108], [-6.154, -10.255, 8.108], [-10.256, -10.255, 8.108], [-6.154, -8.204, 9.319], [-6.154, -4.103, 9.319], [-10.255, -8.204, 9.319], [-2.052, -4.103, 9.319], [-2.052, -0.001, 9.319], [-6.154, -0.001, 9.319], [-8.203, -6.152, 10.651], [-8.203, -2.051, 10.651], [-4.102, -6.152, 10.651], [-4.102, -2.051, 10.651], [-8.203, -10.254, 10.651], [-4.102, -10.254, 10.651], [-6.144, -8.212, 12.489], [-6.144, -4.078, 12.509], [-10.246, -8.19, 12.486], [-2.042, -4.077, 12.525], [-2.042, -0.02, 12.525], [-6.144, -0.008, 12.513], [-8.194, -6.134, 13.817], [-8.187, -2.046, 13.877], [-4.08, -6.135, 13.817], [-4.086, -2.045, 13.876], [-8.191, -10.261, 13.822], [-4.084, -10.262, 13.822], [-8.194, -8.195, 14.996], [-8.199, -4.101, 15.114], [-4.075, -8.196, 14.996], [-4.068, -4.1, 15.114], [-4.074, 0.014, 15.115], [0.009, 0.013, 15.115], [-6.133, -6.132, 15.008], [-6.133, -2.044, 15.063], [-2.032, -6.128, 15.1], [-2.031, -2.047, 15.151], [-6.134, -10.273, 15.078], [-10.235, -10.259, 15.045], [-6.136, -8.196, 16.206], [-6.133, -4.115, 16.292], [-10.237, -8.192, 16.245], [-2.033, -4.108, 16.324], [-2.033, 0.01, 16.315], [-6.135, 0.026, 16.304], [-8.035, -6.305, 17.567], [-8.048, -2.034, 17.566], [-4.228, -6.309, 17.564], [-4.212, -2.029, 17.562], [-8.255, -10.051, 17.583], [-4.014, -10.058, 17.587], [-12.931, -6.805, 20.012], [-7.495, -6.804, 20.012], [-6.111, -9.302, 20.066], [-10.213, -6.784, 20.058], [-8.836, -9.356, 20.004], [-7.463, -11.782, 20.066], [-11.59, -9.355, 20.007], [-10.212, -11.774, 20.066], [-8.827, -14.231, 20.017], [-12.959, -11.784, 20.065], [-11.603, -14.231, 20.015], [-10.212, -16.691, 20.061], [-14.315, -14.185, 20.058], [-12.97, -16.705, 20.067], [-15.654, -16.703, 20.066], [-6.112, -6.018, 22.107], [-8.841, -6.005, 22.123], [-7.488, -8.454, 22.091], [-11.586, -6.006, 22.123], [-10.213, -8.476, 22.08], [-8.848, -10.911, 22.126], [-12.939, -8.453, 22.092], [-11.579, -10.912, 22.127], [-10.213, -13.4, 22.103], [-14.314, -10.924, 22.132], [-12.942, -13.384, 22.11], [-11.578, -15.832, 22.119], [-7.484, -13.385, 22.11], [-14.314, -15.837, 22.122], [-8.849, -15.832, 22.12], [-12.946, -6.827, 24.282], [-7.478, -6.827, 24.282], [-6.11, -9.288, 24.282], [-10.212, -6.827, 24.282], [-8.845, -9.288, 24.282], [-7.478, -11.749, 24.282], [-11.579, -9.288, 24.282], [-10.212, -11.749, 24.282], [-8.845, -14.21, 24.282], [-12.946, -11.749, 24.282], [-11.579, -14.21, 24.282], [-10.212, -16.671, 24.282], [-14.313, -14.21, 24.282], [-12.946, -16.671, 24.282], [-15.68, -16.671, 24.282], [-6.11, -6.007, 26.437], [-8.845, -6.007, 26.437], [-7.478, -8.468, 26.437], [-11.579, -6.007, 26.437], [-10.212, -8.468, 26.437], [-8.845, -10.929, 26.437], [-12.946, -8.468, 26.437], [-11.579, -10.929, 26.437], [-10.212, -13.39, 26.437], [-14.313, -10.929, 26.437], [-12.946, -13.39, 26.437], [-11.579, -15.85, 26.437], [-7.478, -13.39, 26.437], [-14.313, -15.85, 26.437], [-8.845, -15.85, 26.437]]}, "structure_relaxed_by_DFT": {"cell_angstrom": [[-8.203, 0.0, 0.0], [-4.102, -12.305, 0.0], [0.0, 0.0, 31.937]], "elements": ["Cl", "Cl", "Cl", "Cl", "Cl", "Cl", "La", "La", "La", "La", "La", "La", "O", "O", "O", "O", "O", "O", "O", "O", "O", "O", "O", "O", "La", "La", "La", "La", "La", "La", "Cl", "Cl", "Cl", "Cl", "Cl", "Cl", "Cl", "Cl", "Cl", "Cl", "Cl", "Cl", "La", "La", "La", "La", "La", "La", "O", "O", "O", "O", "O", "O", "O", "O", "O", "O", "O", "O", "La", "La", "La", "La", "La", "La", "Cl", "Cl", "Cl", "Cl", "Cl", "Cl", "Os", "Os", "Os", "Os", "Os", "Os", "Os", "Os", "Os", "Os", "Os", "Os", "Os", "Os", "Os", "Os", "Os", "Os", "Os", "Os", "Os", "Os", "Os", "Os", "Os", "Os", "Os", "Os", "Os", "Os", "Os", "Os", "Os", "Os", "Os", "Os", "Os", "Os", "Os", "Os", "Os", "Os", "Os", "Os", "Os", "Os", "Os", "Os", "Os", "Os", "Os", "Os", "Os", "Os", "Os", "Os", "Os", "Os", "Os", "Os"], "positions_angstrom": [[-6.153, -8.204, 5.5], [-6.153, -4.103, 5.5], [-10.255, -8.204, 5.5], [-2.052, -4.103, 5.5], [-2.052, -0.001, 5.5], [-6.153, -0.001, 5.5], [-8.204, -6.153, 6.896], [-8.204, -2.052, 6.896], [-4.103, -6.153, 6.896], [-4.103, -2.052, 6.896], [-8.204, -10.255, 6.896], [-4.103, -10.255, 6.896], [-8.205, -8.204, 8.108], [-8.205, -4.103, 8.108], [-4.103, -8.204, 8.108], [-4.103, -4.103, 8.108], [-4.103, -0.001, 8.108], [-0.002, -0.001, 8.108], [-6.154, -6.153, 8.108], [-6.154, -2.052, 8.108], [-2.052, -6.153, 8.108], [-2.052, -2.052, 8.108], [-6.154, -10.255, 8.108], [-10.256, -10.255, 8.108], [-6.154, -8.204, 9.319], [-6.154, -4.103, 9.319], [-10.255, -8.204, 9.319], [-2.052, -4.103, 9.319], [-2.052, -0.001, 9.319], [-6.154, -0.001, 9.319], [-8.203, -6.152, 10.651], [-8.203, -2.051, 10.651], [-4.102, -6.152, 10.651], [-4.102, -2.051, 10.651], [-8.203, -10.254, 10.651], [-4.102, -10.254, 10.651], [-6.147, -8.202, 12.454], [-6.147, -4.063, 12.489], [-10.249, -8.179, 12.453], [-2.046, -4.057, 12.505], [-2.045, -0.012, 12.506], [-6.147, -0.005, 12.491], [-8.193, -6.106, 13.773], [-8.19, -2.024, 13.865], [-4.094, -6.106, 13.773], [-4.097, -2.024, 13.864], [-8.196, -10.248, 13.775], [-4.091, -10.249, 13.775], [-8.196, -8.174, 14.913], [-8.204, -4.085, 15.086], [-4.091, -8.175, 14.913], [-4.083, -4.085, 15.085], [-4.084, 0.041, 15.085], [0.0, 0.041, 15.087], [-6.143, -6.111, 14.967], [-6.143, -2.023, 15.03], [-2.041, -6.099, 15.038], [-2.041, -2.023, 15.127], [-6.143, -10.254, 15.039], [-10.244, -10.24, 14.977], [-6.142, -8.178, 16.151], [-6.142, -4.102, 16.285], [-10.244, -8.168, 16.153], [-2.042, -4.092, 16.291], [-2.042, 0.045, 16.294], [-6.142, 0.058, 16.286], [-8.057, -6.355, 17.517], [-8.041, -2.01, 17.513], [-4.222, -6.356, 17.513], [-4.236, -2.01, 17.509], [-8.304, -9.964, 17.524], [-3.973, -9.967, 17.529], [-12.944, -6.811, 19.987], [-7.499, -6.812, 19.987], [-6.121, -9.33, 20.044], [-10.222, -6.788, 20.045], [-8.841, -9.383, 19.986], [-7.465, -11.785, 20.05], [-11.602, -9.381, 19.986], [-10.222, -11.803, 20.03], [-8.84, -14.242, 19.993], [-12.977, -11.784, 20.05], [-11.603, -14.242, 19.994], [-10.222, -16.686, 20.032], [-14.324, -14.228, 20.053], [-12.987, -16.699, 20.052], [-15.657, -16.7, 20.051], [-6.119, -6.013, 22.067], [-8.851, -6.021, 22.086], [-7.486, -8.483, 22.058], [-11.591, -6.021, 22.086], [-10.221, -8.49, 22.051], [-8.868, -10.948, 22.101], [-12.955, -8.483, 22.059], [-11.574, -10.948, 22.101], [-10.22, -13.4, 22.065], [-14.322, -10.937, 22.105], [-12.953, -13.403, 22.074], [-11.574, -15.867, 22.096], [-7.488, -13.402, 22.074], [-14.322, -15.862, 22.102], [-8.867, -15.866, 22.096], [-12.953, -6.854, 24.196], [-7.484, -6.854, 24.196], [-6.117, -9.315, 24.196], [-10.218, -6.854, 24.196], [-8.851, -9.315, 24.196], [-7.484, -11.776, 24.196], [-11.586, -9.315, 24.196], [-10.218, -11.776, 24.196], [-8.851, -14.237, 24.196], [-12.953, -11.776, 24.196], [-11.586, -14.237, 24.196], [-10.218, -16.698, 24.196], [-14.32, -14.237, 24.196], [-12.953, -16.698, 24.196], [-15.687, -16.698, 24.196], [-6.117, -6.034, 26.352], [-8.851, -6.034, 26.352], [-7.484, -8.495, 26.352], [-11.586, -6.034, 26.352], [-10.218, -8.495, 26.352], [-8.851, -10.956, 26.352], [-12.953, -8.495, 26.352], [-11.586, -10.956, 26.352], [-10.218, -13.416, 26.352], [-14.32, -10.956, 26.352], [-12.953, -13.416, 26.352], [-11.586, -15.877, 26.352], [-7.484, -13.416, 26.352], [-14.32, -15.877, 26.352], [-8.851, -15.877, 26.352]]}, "run_times": ["search of a film's placings with PET-MAD (132 atoms): 180 s on 16 vCPUs (AMD EPYC).", "r²SCAN+rVV10 relaxation of a slab, 5 runs (60 to 132 atoms): 48 to 502 s each on 16 vCPUs (AMD EPYC, Intel Xeon).", "r²SCAN+rVV10 levels of a slab (132 atoms): 119 s on 16 vCPUs (AMD EPYC)."]}